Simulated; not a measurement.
{"formula": "PdCu3Al4", "space_group": "P4/mmm", "property": "relaxed structure and formation energy", "method": {"name": "r²SCAN", "program": "dft", "known_error": "On alloys and other crystals with few anions or none in our tests, it missed measured formation enthalpies by 0.05 eV per atom and volumes by 1.5% on average. Its competing phases and elements may have used any of our builds. Put on one zero, their energies agreed within 0.13 meV per atom in nine of ten, but about one magnetic run in fifty ended in another state."}, "notes": ["A learned potential took the relaxation's first steps, and DFT finished it. No distortion of lower symmetry was looked for, except any that an order of spins or orbitals brings, so the crystal may be unstable against one.", "The hull is built from a list of measured and predicted phases of these elements, in the same method. Most of those were relaxed by a learned potential and then loosely by DFT, which in a few left the potential's cell as it was.", "In our tests the cohesive energies of 22 transition metals missed by 0.4 eV per atom on average, and a compound carries its elements' errors in proportion.", "The states at the Fermi level are averaged over about 0.1 eV.", "A label such as Cu1 counts that element's sites, in the structure's order.", "The formation energy is relative to fcc Pd (ferromagnetic in r²SCAN, unlike the real metal; the moments lower that metal by about 10 meV per Pd atom), fcc Cu and fcc Al.", "Our list of phases has no other structure of this formula, so none was compared."], "structure": {"cell": {"a": 3.009, "c": 11.695}, "sites": [["Pd", "1a", 0, 0, 0], ["Cu", "1b", 0, 0, 0.5], ["Cu", "2g", 0, 0, 0.2573], ["Al", "2h", 0.5, 0.5, 0.1314], ["Al", "2h", 0.5, 0.5, 0.377]], "relaxed_in": "r²SCAN", "before_relaxation": {"source": "a calculated one from the Alexandria database", "space_group": "P4/mmm", "cell": {"a": 3.117, "c": 11.315}, "sites": [["Pd", "1a", 0, 0, 0], ["Cu", "1b", 0, 0, 0.5], ["Cu", "2g", 0, 0, 0.2568], ["Al", "2h", 0.5, 0.5, 0.1301], ["Al", "2h", 0.5, 0.5, 0.3759]]}}, "values": {"formation_energy_eV_per_atom": -0.376, "energy_above_hull_meV_per_atom": 37, "cohesive_energy_eV_per_atom": 4.15, "band_gap_eV": 0.0, "states_at_fermi_level_per_eV_per_atom": 0.18, "unenhanced_sommerfeld_coefficient_mJ_per_K2_per_mol_of_atoms": 0.43, "density_g_per_cm3": 6.35, "volume_Å3_per_atom": 13.24, "magnetic_order": "none", "dimensions_of_bonding": 3, "is_polar": false, "nearest_neighbours_Å": {"Cu–Al": 2.55, "Pd–Al": 2.62}, "neighbours": {"Pd": "8 Al at 2.62 Å, 2 Cu at 3.01 Å and 4 Pd at 3.01 Å", "Cu1": "8 Al at 2.57 Å and 6 Cu (2 at 2.84 and 4 at 3.01 Å)", "Cu2": "8 Al (4 at 2.55 and 4 at 2.59 Å), 5 Cu (1 at 2.84 and 4 at 3.01 Å) and 1 Pd at 3.01 Å", "Al1": "4 Cu at 2.59 Å, 4 Pd at 2.62 Å and 6 Al (1 at 2.87, 4 at 3.01 and 1 at 3.07 Å)", "Al2": "8 Cu (4 at 2.55 and 4 at 2.57 Å) and 6 Al (1 at 2.87, 1 at 2.88 and 4 at 3.01 Å)"}, "lowest_mixture_of_other_formulas": [{"formula": "CuAl", "space_group": "C2/m", "share_of_atoms": 0.525, "formation_energy_eV_per_atom": -0.238, "structure_is_from": "the Materials Project"}, {"formula": "Pd2Al3", "space_group": "P-3m1", "share_of_atoms": 0.312, "formation_energy_eV_per_atom": -0.804, "structure_is_from": "the Materials Project"}, {"formula": "Cu9Al4", "space_group": "P-43m", "share_of_atoms": 0.163, "formation_energy_eV_per_atom": -0.23, "structure_is_from": "the Materials Project"}], "energy_above_that_mixture_meV_per_atom": 37}, "notes_on_the_results": {"notes": ["The relaxed crystal is itself among the listed phases, one from Alexandria.", "No lower state came from starting with parallel spins."]}, "run_times": {"relaxation_and_ground_state": ["The learned potential PET-MAD, first guess at the structure, which DFT may not use (8 atoms): 17 s on 4 vCPUs (AMD EPYC).", "r²SCAN single point, 5 runs (8 atoms): from 6 s (288 k-points, light settings) to 15 s (768 k-points) on 4 vCPUs (AMD EPYC), summing to 50 s.", "r²SCAN relaxation (8 atoms, 392 k-points, 5 steps): 14 s on 4 vCPUs (AMD EPYC).", "r²SCAN relaxation (8 atoms, 768 k-points, 6 steps): 9 s on 16 vCPUs (AMD EPYC).", "r²SCAN single point with band energies (8 atoms, 400 k-points, bands at 207 k-points): 16 s on 4 vCPUs (AMD EPYC).", "Together these used 8.9 vCPU-minutes."]}}